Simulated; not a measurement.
{"property": "binding of a point defect to a dislocation", "host": "Si", "host_structure": "diamond-cubic", "dislocation": "Lomer edge dislocation", "burgers_vector": "1/2⟨110⟩, 3.85 Å long", "line": "⟨110⟩", "glide_plane": "{001}", "form": "5/7 ring (rings as seen along the line)", "defect": "interstitial Mn", "series": ["Interstitials at the Lomer edge dislocation in Si, by defect", "Interstitial Mn at the dislocations of Si, by dislocation", "Interstitial Mn at the Lomer edge dislocation in diamond-cubic elements, by host"], "definition": "The defect's energy in the perfect crystal less that at its best place found at the core, each over the same cell without it, so that a positive value means attraction. The defect is defined by the atoms added and removed, and may take any shape. The main value has the Fermi level at the middle of each method's own gap, and on each side the charge that HSE06 makes stable there, among those found. The cores' own bands keep their filling.", "cell": "A periodic cell of 560 atoms, 15.4 Å long along the line, has two straight dislocations of opposite sign. Each lies 19 Å from the nearest other, and the cell was strained to cancel its mean stress, except along the line. One dislocation takes the defect.", "method": "Plane-wave PAW DFT in our DFT code, at 0 K, with no vibrations or spin–orbit coupling. Every run has a cutoff of 330 eV (the middle of its fade, and below the program's default for many elements) and Gaussian smearing of 0.01 eV. r²SCAN relaxed the structures, at its own lattice. The values in HSE06 and a dielectric-dependent r²SCAN hybrid (8.5% exact exchange, which is 1/ε∞ in r²SCAN) are single points on those. Each supercell's energy follows our DFT code's search for lower electronic states, magnetic ones included. The reference is a perfect supercell of 576 atoms with the same length along the line. Forces are under 0.02 eV/Å, at the k-point (¼, ¼, ¼). Charged cells have Kumagai and Oba's correction, with r²SCAN's static permittivity (a mean of 11.7), and the two cells are aligned by the potential at the atoms farthest from the cores. A charge counts only where our own test finds its carriers bound to the defect, and not spread through the cell or along a core. A carrier that only a hybrid's own relaxation would trap is missed.", "search": "At the core the learned potential PET-OMat made 96 relaxations, from unlike hollows and other places and from random leaps. At each charge of the main search another learned potential relaxed 76 starts. In 184 more in all, the interstitial had changed places with a near atom. DFT relaxed 21 structures: the lowest of those, and at other charges its own lowest. The perfect crystal was searched likewise, with 3 in DFT.", "known_errors": "This kind of calculation missed its small check against measurements. In Si, r²SCAN binds neutral O 44% and neutral B 90% more strongly than measured, and neutral Au 53% more weakly, though measurements average over sites. A weaker check of sites, mostly against images of nitride alloys, passed with 9 of 10: in eight cases in GaN, AlN and diamond (four from one experiment) r²SCAN puts the solute on the observed side of the core, as its size alone would, and in GaN it picks the dislocation that gathers more Al, but not the one that gathers more Mg. Binding energies in other hosts, and the charge levels, are unchecked. In 15 repeats, a cell with 1.8 times the atoms changed r²SCAN's binding by 0.025 eV (3%) on average, and by up to 0.08 eV (20%) for a charged dopant in GaAs. In 5, a longer line changed it by 0.016 eV (1%) on average. In 29 random cases, two searches from different seeds, one twice as wide and neither with exchanges of atoms, gave main values within 0.05 eV in 25. For a vacancy and an interstitial in SiC they differed by 0.6 and 0.7 eV (19 and 66%). In 6 cases the energy at some charge differed by over 0.1 eV, so the other charges and the levels are less sure. On 67 bindings in 14 semiconductors, r²SCAN in VASP differed by 0.024 eV (2%) on average, and at most by 0.18 eV (43%), for Cu in InP. That leaves out five in which VASP ended in another spin state, and those in which it gave no value. In 58 tests of r²SCAN, PBEsol and RPBE on small cells, these settings gave forces within 0.5% of those at 600 eV with the default cores.", "doubts": ["Some of these results are doubtful; see the notes after them."], "charge": {"at_the_core": 0, "in_the_perfect_crystal": 1}, "binding_energy_eV": {"r²SCAN": 0.58, "HSE06": 0.64, "dielectric-dependent r²SCAN hybrid": 0.68}, "by_charge": {"+3": {"r²SCAN at the core": "leaves holes in a band", "r²SCAN in the perfect crystal": "not calculated"}, "+2": {"r²SCAN at the core": "10 Si at 2.73–3.10 Å, 5.0 μB, but not stable while the clean core is neutral, so the core itself may hold these carriers", "r²SCAN in the perfect crystal": "10 Si at 2.46–2.77 Å, 5.0 μB"}, "+1": {"r²SCAN at the core": "6 Si at 2.49–2.80 Å, 4.0 μB", "r²SCAN in the perfect crystal": "10 Si at 2.42–2.80 Å, 4.0 μB", "binding_eV": {"r²SCAN": 0.47, "HSE06": 0.59}}, "0": {"r²SCAN at the core": "7 Si at 2.51–3.07 Å, 3.0 μB", "r²SCAN in the perfect crystal": "10 Si at 2.41–2.79 Å, 3.0 μB", "binding_eV": {"r²SCAN": 0.67, "HSE06": 1.06}}, "−1": {"r²SCAN at the core": "leaves electrons in a band", "r²SCAN in the perfect crystal": "not calculated"}}, "charge_levels": {"about": "Transitions between the charges that count, in eV above the perfect crystal's valence edge, so with no shallow, hydrogen-like ones. HSE06 has only the charges that r²SCAN makes stable, or nearly so, in or near its gap, at the core or in the crystal. The core's are given only within the window in which the clean core stays neutral, as judged by the clean array's bands and by opening a bond to trap two carriers.", "r²SCAN": {"crystal's_gap": 0.77, "in_the_perfect_crystal": {"+2/+1": 0.04, "+1/0": 0.47}, "window": [0.21, 0.54], "at_the_core": {"+1/0": 0.28}, "binding_eV_with_the_Fermi_level_at_the_window's_ends": [0.47, 0.67]}, "HSE06": {"crystal's_gap": 1.15, "in_the_perfect_crystal": {"+2/+1": 0.4, "+1/0": 0.99}, "window": [0.23, 0.93], "at_the_core": {"+1/0": 0.52}, "binding_eV_with_the_Fermi_level_at_the_window's_ends": [0.42, 1.0]}}, "structures_in_r²SCAN": {"about": "Of the main states. Atoms are given in Å from the guest, with z along the line, and at the core y normal to {001}. The crystal's nearest neighbours are 2.36 Å apart. An interstitial's clean site is the six nearest atoms of the clean cell. A Löwdin charge depends on its basis, and suits only a comparison of the two places.", "clean_core": {"period_ang": 3.85, "in_7.70_ang_of_line": {"rings_of_3_4_5_or_7_atoms": {"5": 4, "7": 4}, "atoms_without_their_four_usual_neighbours": {}}, "shortest_and_longest_bonds_ang": {"Si–Si": [2.27, 2.56]}, "least_and_greatest_bond_angle_deg": [96, 129]}, "at_the_core": {"ang_from_the_core's_middle": 2.0, "side": "away from the extra half-plane (stretched)", "clean_site's_Voronoi_volume_percent_over_the_crystal's": 12.8, "electron's_potential_energy_at_the_clean_site_over_the_far_atoms'_eV": -0.47, "nearest_atoms": "7 Si at 2.51–3.07 Å", "host_atoms_that_moved_over_0.3_bonds": 0, "Lowdin_charge_e": 0.9, "moment_added_to_the_cell_muB": 3.0, "guest's_Hirshfeld_moment_muB": 3.72, "atoms": ["Mn 0.00 0.00 0.00", "Si 1.07 -1.31 -1.86", "Si 1.07 -1.31 1.86", "Si -1.80 0.08 -1.82", "Si -1.80 0.08 1.82", "Si -2.27 1.48 0.00", "Si 0.94 -2.82 0.00", "Si -0.49 3.03 0.00", "Si 1.94 3.00 0.00", "Si 3.51 1.29 0.00", "Si 3.21 -0.08 1.92", "Si 3.21 -0.08 -1.92"]}, "in_the_perfect_crystal": {"nearest_atoms": "10 Si at 2.42–2.80 Å", "host_atoms_that_moved_over_0.3_bonds": 0, "Lowdin_charge_e": 0.8, "moment_added_to_the_cell_muB": 4.0, "guest's_Hirshfeld_moment_muB": 3.27, "charge_correction_eV": 0.07, "atoms": ["Mn 0.00 0.00 0.00", "Si -1.14 0.81 1.98", "Si 2.30 0.85 0.06", "Si -1.20 0.85 -1.96", "Si -0.03 -2.45 0.06", "Si 1.10 1.57 -1.90", "Si -1.12 -1.56 -1.90", "Si 2.20 -1.56 0.02", "Si -2.28 1.61 0.01", "Si -1.15 -1.61 1.98", "Si 1.13 1.62 1.98"]}}, "notes_on_the_results": {"doubts": ["So whatever happens over about 5 Å from a core may owe more to the cell than to a lone dislocation."]}, "run_times": ["r²SCAN relaxation of the host alone in the dipole's cell, with a search for lower electronic states, in our DFT code (560 atoms): 302 s on 32 vCPUs (AMD EPYC).", "a search of a defect's sites and shapes, with the learned potential PET-OMat, 2 runs (560 to 576 atoms): 254 to 298 s each on 16 vCPUs (AMD EPYC).", "r²SCAN relaxation of the defect in the dipole's cell, with a search for lower electronic states, in our DFT code, 21 runs (561 atoms): 43 to 94 s each on one H100.", "relaxations with a learned potential, and not DFT, 16 runs (561 to 577 atoms): 2 to 20 s each on one shared H100.", "HSE06 single point of the defect in the dipole's cell, with a search for lower electronic states, in our DFT code, 4 runs (561 atoms): 63 to 131 s each on one H100.", "HSE06 single point of the host alone in the dipole's cell, with a search for lower electronic states, in our DFT code (560 atoms): 49 s on one H100.", "r²SCAN relaxation of carriers that the clean core traps, in the dipole's cell, with a search for lower electronic states, in our DFT code, 2 runs (560 atoms): 529 to 591 s each on 32 vCPUs (AMD EPYC).", "dielectric-dependent r²SCAN hybrid single point of the defect in the dipole's cell, with a search for lower electronic states, in our DFT code (561 atoms): 124 s on one H100.", "dielectric-dependent r²SCAN hybrid single point of the host alone in the dipole's cell, with a search for lower electronic states, in our DFT code (560 atoms): 56 s on one H200.", "r²SCAN relaxation of the host alone in the perfect supercell, with a search for lower electronic states, in our DFT code (576 atoms): 321 s on 32 vCPUs (AMD EPYC).", "r²SCAN relaxation of the defect in the perfect supercell, with a search for lower electronic states, in our DFT code, 3 runs (577 atoms): 62 to 88 s each on one H100.", "HSE06 single point of the defect in the perfect supercell, with a search for lower electronic states, in our DFT code, 3 runs (577 atoms): 109 to 191 s each on one H100.", "HSE06 single point of the host alone in the perfect supercell, with a search for lower electronic states, in our DFT code (576 atoms): 47 s on one H100.", "dielectric-dependent r²SCAN hybrid single point of the defect in the perfect supercell, with a search for lower electronic states, in our DFT code (577 atoms): 173 s on one H100.", "dielectric-dependent r²SCAN hybrid single point of the host alone in the perfect supercell, with a search for lower electronic states, in our DFT code (576 atoms): 56 s on one H200."]}